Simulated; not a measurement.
{"formula": "KNdS2", "space_group": "R-3m", "property": "point defect", "of": {"defect": "interstitial K"}, "method": {"name": "r²SCAN+rVV10 supercell at one k-point, searched from several starting structures in PBEsol, corrected for its size, and set against HSE06's band edges", "program": "VASP 6.6.1, with our DFT code for the band edges and the permittivity, and pydefect 0.10.1 for the correction"}, "notes": ["Charges from +1 to −1 were calculated, in a supercell of 48 atoms whose images lie 11.3 Å apart. There, at one mean-value k-point, away from Γ, VASP relaxed six defect structures with PBEsol, and then, with r²SCAN+rVV10, the best at each charge that the defect held. A relaxation stops, often at its first step in the second functional, once it is predicted to gain under 4 meV more in the first or 8 meV in the second, and that gain is counted. One that runs out of steps may have up to 50 meV left. The size correction (after Kumagai and Oba) uses a static permittivity of 7.2 to 14.5 by axis.", "Only its likeliest places were calculated, so a lower one may have been missed. Only the nearest neighbours are listed, so longer bonds may be left out. HSE06 often makes so wide a gap too narrow, by a few tenths of an eV or, in the widest, by over 2 eV, so levels may lie further from one edge or both than is given, and one just inside the true gap may be missed. The edges' error also passes into the formation energies of charged states, and of those with a shallow or localised carrier.", "The remaining notes are on the crystal's structure and ground state.", "Nd is calculated as trivalent, with its 4f electrons held in the core, so their moment and levels are left out. Its PAW file is pslibrary's, regenerated with an added f projector that was set by agreement with VASP.", "The gap in r²SCAN+rVV10 is usually too narrow, but the 4f levels that are left out, above all Pr's and Tb's, can really lie inside a wide gap, and make the real one narrower still."], "caution": "The crystal's structure or ground state is in some doubt; see the notes after the results.", "values": {"host_band_gap_eV": 3.13, "stable_charges": [1, 0], "transition_levels": [{"charges": "+1/0", "above_valence_band_eV": 3.07, "below_conduction_band_eV": 0.06, "kind": "shallow donor"}], "formation_energy_with_fermi_level_at_valence_band_top_eV": {"+1": -1.1, "0": 1.97}, "formation_energy_with_fermi_level_in_mid_gap_eV": 0.46, "growth_for_these_energies": {"favours_the_defect": "most", "chemical_potentials_from_elements_at_0_K_eV": {"K": 0.0}, "in_equilibrium_with": ["elemental K"]}, "opposite_growth": {"chemical_potentials_from_elements_at_0_K_eV": {"K": -2.4}, "in_equilibrium_with": ["solid NdS₂ from the Materials Project"], "adds_to_formation_energy_eV": 2.4}}, "structure": {"cell": {"a": 4.17, "c": 21.857}, "sites": [["K", "3a", 0, 0, 0], ["Nd", "3b", 0, 0, 0.5], ["S", "6c", 0, 0, 0.237]], "relaxed_in": "r²SCAN+rVV10", "starting_structure": "a measured one from the Crystallography Open Database"}, "ground_state": {"method": "r²SCAN+rVV10", "program": "our DFT code", "energy_above_hull_meV_per_atom": 0, "magnetic_order_without_4f_moments": "none"}, "notes_on_the_results": {"notes": ["Aligned by the mean electrostatic potential, HSE06's valence-band top lies 0.37 eV below r²SCAN+rVV10's, and its conduction-band bottom 0.21 eV above r²SCAN+rVV10's, whose gap is 2.55 eV with the supercell's settings. The 4f electrons of Nd are held in the core, so any band edge, level or trapping that they would bring is left out. Unless it is said below, a deep level stays put while those edges move, so its depth changes by that edge's shift.", "The level (+1/0) is shallow: no deeper state of its electron was found by a search that began in PBEsol, and a hydrogen-like model with a calculated band mass of 0.55 free-electron masses binds it by roughly 0.057 eV.", "At a charge of +1, it has 4 S at 2.80 to 2.93 Å, 3 K at 2.93 Å and 1 Nd at 3.37 Å.", "With the Fermi level less than 1.10 eV above the valence-band top its energy is below zero, so it would form until it had pushed the Fermi level back.", "The remaining notes are on the crystal's structure and ground state.", "Learned potentials relaxed some other structures of this formula and put them higher, and DFT didn't calculate them, so one may still be lower."], "on_the_method": {"known_error": "This sort of defect wasn't checked systematically, but donors' levels deeper than 0.1 eV were 0.4 eV from measured ones on average, and anion vacancies' 0.6 eV; formation energies were 0.5 eV off for Schottky and Frenkel pairs, nearly all in halides, and a like calculation of neutral oxygen vacancies was 0.8 eV off."}}, "run_times": {"this_property": ["Our DFT code, r²SCAN single point, 2 runs (4 atoms): 9 s (108 k-points) and 13 s (392 k-points) on 4 vCPUs (Intel Xeon).", "Our DFT code, r²SCAN single point with band energies, 3 runs (4 atoms): from 6 s (108 k-points, bands at 8 k-points) to 12 s (196 k-points, bands at 4 k-points) on 4 vCPUs (Intel Xeon), summing to 28 s.", "Our DFT code, HSE06 single point (4 atoms, 108 k-points): 22 s on 16 vCPUs (Intel Xeon).", "Our DFT code, r²SCAN DFPT Γ-point phonons, permittivity and Born charges with their ground state (4 atoms, 108 k-points, 144-point k-mesh for the field's response in a reduced basis, 400-point k-mesh for the sum of the electric susceptibility): 4.4 min on 4 vCPUs (Intel Xeon).", "pydefect, finite-size charge corrections, 6 runs: 2 to 4 s each on 4 vCPUs (Intel Xeon), summing to 18 s.", "Its runs, timed or not, include those on the perfect crystal, and any on an element, but not those behind its hull of competing phases."]}}